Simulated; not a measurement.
{"formula": "CuFe3Cr8S16", "space_group": "P-4m2", "property": "magnetic ground state among collinear orders", "method": {"name": "r²SCAN", "program": "dft", "known_error": "On metals of V to Ni other than oxides and halides in our tests, it told rightly whether a magnet has a net moment or is an antiferromagnet in 82 of 96, made strong magnets' net moments 14% too large on average, and gave moments to 13 of 22 that have no magnetic order. Its competing phases and elements may have used any of our builds. Put on one zero, their energies agreed within 0.13 meV per atom in nine of ten, but about one magnetic run in fifty ended in another state."}, "notes": ["The moments are spins alone, and a site's is that within a sphere whose radius is about 0.4 of its atom's shortest bond.", "A label such as Fe1 counts that element's sites, in the structure's order.", "The polarisation is averaged over about 0.1 eV.", "Without a U, r²SCAN can turn an insulating sulfide or selenide with moments into a metal, as r²SCAN did GaV₄S₈ in our tests, though most such metals had no gap in HSE06 either.", "r²SCAN can give a metal moments that are too large, or that the real one lacks, and can choose the wrong order."], "caution": "Some of these results are doubtful; see the notes after them.", "structure": {"cell": {"a": 7.029, "c": 9.934}, "sites": [["Cu", "1a", 0, 0, 0], ["Fe", "1c", 0.5, 0.5, 0.5], ["Fe", "2g", 0, 0.5, 0.2479], ["Cr", "4j", 0.2496, 0, 0.3722], ["Cr", "4k", 0.2459, 0.5, 0.8749], ["S", "4j", 0.2342, 0, 0.6172], ["S", "4j", 0.2664, 0, 0.1323], ["S", "4k", 0.2314, 0.5, 0.6335], ["S", "4k", 0.2664, 0.5, 0.1164]], "relaxed_in": "r²SCAN", "starting_structure": "a calculated one from the Materials Project"}, "values": {"magnetic_order": "ferrimagnetic", "kind_of_order_is_decided_in_this_method": true, "net_moment_μB_per_formula_unit": 11.0, "magnetisation_T": 0.26, "site_moments_μB": {"Cu": -0.1, "Fe1": -3.28, "Fe2": -3.37, "Cr1": 2.7, "Cr2": 2.7, "S1": -0.12, "S2": -0.1, "S3": -0.11, "S4": -0.12}, "spin_polarisation_at_fermi_level_percent": 100, "whole_band_gap_of_the_insulating_spin_eV": 1.02, "list_of_orders": [{"order": "the ground state's order (spins opposed in none of the Cr2–Cr2 pairs at 3.46 Å, none of the Cr1–Cr2 pairs at 3.50 Å, none of the Cr2–Cr2 pairs at 3.56 Å, all of the Cr2–Fe2 pairs at 4.12 Å and all of the Cr1–Fe1 pairs at 4.15 Å)", "energy_meV_per_magnetic_atom": -73}, {"order": "spins opposed in none of the Cr2–Cr2 pairs at 3.46 Å, none of the Cr1–Cr2 pairs at 3.50 Å, all of the Cr2–Cr2 pairs at 3.56 Å, none of the Cr2–Fe2 pairs at 4.12 Å and all of the Cr1–Fe1 pairs at 4.15 Å", "energy_meV_per_magnetic_atom": -71}, {"order": "spins opposed in none of the Cr2–Cr2 pairs at 3.46 Å, none of the Cr1–Cr2 pairs at 3.50 Å, none of the Cr2–Cr2 pairs at 3.56 Å, all of the Cr2–Fe2 pairs at 4.12 Å and none of the Cr1–Fe1 pairs at 4.15 Å", "energy_meV_per_magnetic_atom": -64}, {"order": "spins opposed in all of the Cr2–Cr2 pairs at 3.46 Å, half of the Cr1–Cr2 pairs at 3.50 Å, half of the Cr2–Cr2 pairs at 3.56 Å, half of the Cr2–Fe2 pairs at 4.12 Å and all of the Cr1–Fe1 pairs at 4.15 Å", "energy_meV_per_magnetic_atom": -48}, {"order": "parallel spins", "energy_meV_per_magnetic_atom": 0}]}, "ground_state": {"method": "r²SCAN", "program": "dft", "energy_above_hull_meV_per_atom": 0}, "notes_on_the_results": {"notes": ["By their coarse meshes of k-points, the list's energies can be several meV off.", "Spins are parallel out to 3.57 Å, and opposed in all of the Cr2–Fe2 pairs at 4.09 Å and in all of the Cr1–Fe2 pairs at 4.12 Å.", "This is the lowest state found from 79 collinear starts. The list's distances and energies, per Fe or Cr atom, are from rougher runs with fewer k-points, on the structure relaxed from parallel spins. With the two compared states relaxed and with the full k-points, this state lies 78 meV per Fe or Cr atom below parallel spins. The list leaves out further states, from −61 up.", "It is a half-metal, with its gap in the minority spin."]}}